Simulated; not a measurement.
{"what": "Modifying a surface, as before an etch: added HBr, on bare MgO(100)", "coverage": "1 HBr molecule in the cell, which is 0.7 per nm², or 1/16 for each (1×1) cell of the unreconstructed face", "series": "The coverage changes, through 1, 4, 8, 12 and 16 in the cell.", "method": "Plane-wave PAW DFT in our DFT code, with a smooth cutoff centred on 570 eV, a Γ-centred 2×2 mesh, a dipole correction, and Gaussian smearing of 0.02 eV, extrapolated to zero. Slabs and gases were relaxed in r²SCAN+rVV10. RPBE, rev-vdW-DF2 and HSE06 are single points on the r²SCAN+rVV10 structures and lattice, and of those only rev-vdW-DF2 has dispersion. The cell keeps the untreated lattice, so a modified layer can be strained. Energies have no zero-point, thermal or spin–orbit terms, and none is a barrier. Each slab's energy had a search for lower electronic states, spin-polarised ones included (a lighter one in HSE06). Each gas is the lowest of a few shapes, in each functional's own lowest spin, which needn't be the measured ground state.", "starting_surface": "Mg₄₈O₄₈, over 140.8 Å². The slab was cut from the bulk crystal, with 3 planes, of which the lowest is held. Its back is bare and relaxed.", "search": "Basin hopping with short anneals, on the learned potentials PET-MAD-XS and PET-MAD-S (1.6), which have no spin, tried 4,674 structures, with the added atoms on the surface, in its bonds and beneath it. The lowest structures at a neighbouring coverage (after a further search) and with other added elements were also tried here, first on a learned potential. The surface's own atoms could move, but none was added or lost. A structure didn't count if a molecule had come off (but for a hydride that hydrogen bonds hold), if two like added atoms had bonded, if one lay among the held atoms, or if it stood over 6 Å above the starting top. DFT calculated 8 of them and relaxed 3, with PET-MAD-S choosing the optimiser's steps. The lowest in this cell needn't be the real surface's form, nor one that it can reach.", "known_errors": "This surface's values haven't been checked against measurements. On elemental metals, r²SCAN+rVV10 overbound 14 measured adatoms by a mean 12% of their bonds (0.41 eV), and RPBE erred by 5%. Against nine measured enthalpies of reactions among main-group gases, the bare electronic energies were off by a mean 2% (0.16 eV) in r²SCAN+rVV10, 8% in RPBE, 5% in rev-vdW-DF2 and 2% in HSE06. Against four of tungsten's fluorides, which also lack spin–orbit coupling, r²SCAN+rVV10 overbound by a mean 7% (0.9 eV). Removal energies haven't been checked against measurements, and aren't etch rates. They can jump by several eV between coverages, with how well the hole heals. Of about 1,600 whose remaining atoms another calculation also reached, a fifth were over 10% lower with the rest in its lowest known form. RPBE's removal energies can be far below the others'. In one test each on Si, TiN and HfO₂, relaxing the slabs in RPBE at its own volume raised them by 1, 5 and 19% (up to 0.65 eV), which closed under a fifth of that difference. A second search, twice as hard and from another seed, ended over 0.05 eV a cell above or below the first in 3 of 78 plain overlayers, and in 33 of 76 rebuilt layers. Those 33 differed by a median 3% of the mean reaction energy (0.04 eV), and four by over 10%. On the same structures and one k-point, VASP differed from our DFT code by a mean 0.7% in both 173 reaction energies (0.01 eV) and 100 removal energies (0.03 eV).", "lowest_structure_in_r²SCAN+rVV10": "The added atoms lie on the surface, and break none of its back bonds. Still whole: 0 of the 1 HBr.", "reaction_energies_eV (negative is downhill)": [{"reaction": "HBr(g) → HBr(surface, split or whole)", "mean_from_the_starting_surface": {"r²SCAN+rVV10": -1.5, "RPBE": -0.92, "rev-vdW-DF2": -1.26, "HSE06": -1.32}, "methods_on_its_sign": "they agree"}], "the_modified_layer": {"about": "All in r²SCAN+rVV10, as means over each group. For the surface's own atoms, two numbers are the values before and after the modification. Bonds are judged by distance. A back bond joins two of the starting surface's atoms, other than H and terminal groups, and counts as broken once it's 25% longer or another atom has gone into it. ICOHP (more negative for a stronger covalent bond, and not a bond energy) and the bond order ICOBI come from our DFT code's own, still provisional projection, and compare only between bonds of the same elements. Bader's charges are left out where their basins are in doubt. Löwdin's depend on the projection, and show only trends. An H on an anion can lie near enough to Mg to count as bonded to it, here and in the removals, which is only a contact.", "added_atoms": [{"atoms": "1 Br, bonded to 1 Mg", "height_over_those_Å": 2.55, "Bader_charge_e": -0.81, "Löwdin_charge_e": -0.66, "Br–Mg": {"length_Å": 2.678, "ICOHP_eV": -1.12, "ICOBI": 0.16}}, {"atoms": "1 H, bonded to 1 O", "height_over_those_Å": 0.97, "Bader_charge_e": 0.56, "Löwdin_charge_e": 0.3, "H–O": {"length_Å": 1.006, "ICOHP_eV": -8.67, "ICOBI": 0.67}}], "lowest_and_highest_added_atom_over_the_starting_top_Å": [1.05, 2.68], "mean_distance_to_the_nearest_like_added_atom_Å": {"Br": 11.87, "H": 11.87}, "the_surface's_atoms": [{"atoms": "1 Mg, bonded to 1 Br of the added atoms", "rise_Å": 0.17, "Bader_charge_e": [1.74, 1.74], "change_of_Löwdin_charge_e": -0.03, "back_bonds_an_atom": {"before": 5.0, "kept": 5.0}, "kept_back_bonds": {"to": "O", "length_Å": [2.095, 2.163], "ICOHP_eV": [-1.37, -1.2], "ICOBI": [0.161, 0.135]}}, {"atoms": "1 O, bonded to 1 H of the added atoms", "rise_Å": 0.08, "Bader_charge_e": [-1.74, -1.57], "change_of_Löwdin_charge_e": 0.29, "back_bonds_an_atom": {"before": 5.0, "kept": 5.0}, "kept_back_bonds": {"to": "Mg", "length_Å": [2.103, 2.213], "ICOHP_eV": [-1.44, -0.94], "ICOBI": [0.171, 0.1]}}], "broken_back_bonds_in_the_cell": 0}, "levels_eV": {"about": "The edges are the highest filled and lowest empty levels on the mesh, from the vacuum over the top face. The whole slab's are often states of its untreated back, so the upper half's take only levels with a third or more of their weight above about the starting slab's middle, and can jump by 1 eV or more as a level crosses that share. They are a thin slab's, which may be surface states, and aren't the bulk's ionisation energy or electron affinity.", "edges": {"r²SCAN+rVV10": {"before": {"whole_slab": [-5.46, -1.36], "upper_half": [-5.46, -1.36]}, "after": {"whole_slab": [-6.16, -2.26], "upper_half": [-6.16, -1.73]}}, "HSE06": {"before": {"whole_slab": [-6.11, -1.23], "upper_half": [-6.11, -1.23]}, "after": {"whole_slab": [-6.67, -2.16], "upper_half": [-6.67, -1.63]}}}, "rise_of_the_vacuum_level_over_the_held_atoms'_potential": {"r²SCAN+rVV10": 0.99, "RPBE": 0.98, "rev-vdW-DF2": 0.95, "HSE06": 1.03}}, "other_structures": {"others_that_r²SCAN+rVV10_relaxed_to_within_0.01_to_0.2_eV_a_cell": 0, "some_with_other_sites_or_bonds (which needn't be the next lowest)": [{"r²SCAN+rVV10_energy_above_this_one_eV_a_cell": 0.72, "added_atoms": "1 Br bonded to 2 Mg; 1 H bonded to 1 O. Broken bonds of the surface's own: 0."}]}, "structure": {"about": "Relaxed in r²SCAN+rVV10, in Cartesian Å, and without its 32 deepest atoms.", "cell": [[11.866, 0.0, 0.0], [0.0, 11.866, 0.0], [0.0, 0.0, 24.0]], "added": ["Br 9.36 6.41 8.93", "H 10.25 7.30 7.29"], "others": ["Mg 8.79 5.83 6.37", "O 10.43 7.48 6.32", "O 10.36 10.37 6.24", "O 1.46 7.41 6.24", "O 4.43 1.47 6.24", "O 1.46 1.48 6.24", "O 4.43 10.38 6.24", "O 1.48 10.39 6.24", "O 4.43 4.44 6.23", "O 7.40 1.47 6.23", "O 4.43 7.41 6.23", "O 10.36 1.47 6.23", "O 1.48 4.43 6.23", "O 7.39 10.39 6.23", "O 7.37 4.41 6.22", "Mg 0.04 5.85 6.21", "Mg 8.81 8.95 6.21", "Mg 5.90 5.93 6.21", "Mg 8.88 2.95 6.21", "Mg 5.91 2.95 6.21", "Mg 11.85 0.01 6.20", "Mg 2.96 5.92 6.20", "Mg 2.97 8.89 6.20", "Mg 8.88 0.01 6.20", "O 7.40 7.42 6.20", "O 10.38 4.44 6.20", "Mg 2.95 2.96 6.20", "Mg 5.91 11.86 6.20", "Mg 2.95 11.86 6.20", "Mg 11.84 2.95 6.20", "Mg 5.91 8.89 6.20", "Mg 0.05 8.96 6.20", "O 8.89 5.94 4.15", "O 11.84 5.94 4.14", "O 8.90 8.88 4.14", "O 11.84 8.88 4.14", "Mg 7.40 7.40 4.14", "Mg 10.35 4.45 4.14", "Mg 7.40 4.44 4.13", "Mg 1.47 7.41 4.13", "Mg 10.36 10.38 4.13", "Mg 4.43 4.44 4.12", "Mg 7.40 1.48 4.12", "O 11.85 11.85 4.12", "O 2.94 8.89 4.12", "Mg 4.43 10.38 4.12", "Mg 1.47 1.48 4.12", "O 8.88 11.85 4.12", "O 2.94 5.93 4.12", "O 5.91 5.92 4.12", "O 8.88 2.96 4.12", "Mg 4.43 1.48 4.12", "Mg 4.43 7.41 4.12", "Mg 10.36 1.48 4.12", "O 2.95 11.86 4.12", "O 2.95 2.96 4.12", "O 5.91 11.86 4.12", "O 5.91 2.96 4.12", "O 11.85 2.96 4.12", "O 5.91 8.90 4.12", "Mg 1.47 4.43 4.11", "Mg 7.39 10.38 4.11", "Mg 1.47 10.38 4.11", "Mg 10.35 7.40 4.08"]}, "beyond_DFT": {"method": "The RPA is exact exchange and the random-phase approximation's correlation on PBEsol's orbitals, in our DFT code, as single points without spin on the r²SCAN+rVV10 structures, and rSE adds renormalised single excitations. The slabs have one shifted k-point, or 2×2 where that needed a large correction, and 10 Å or more of vacuum, and the response a cutoff of 200 eV, with our DFT code's own corrections for the mesh and that cutoff. A 2×2 mesh moved three such energies by at most 2%, and six with large corrections by 1 to 22% (about 0.02 eV at most). 400 eV moved three on Si(100) by about 1%. These values haven't been checked against measurements.", "k_mesh": "1×1", "reaction": "HBr(g) → HBr(surface, split or whole)", "mean_from_the_starting_surface_eV": {"RPA": -1.27, "RPA+rSE": -1.26}}, "run_times": ["r²SCAN+rVV10 relaxation of the starting surface in our DFT code, with other functionals' single points (96 atoms): 592 s on 16 vCPUs (AMD EPYC).", "r²SCAN+rVV10 relaxations of a gas in our DFT code, with other functionals' single points (2 atoms): 320 s on 8 vCPUs (AMD EPYC).", "relaxations with the treatment undone, on the learned potential PET-MAD-S (1.6): 23 s on 16 vCPUs (Intel Xeon).", "HSE06 single points in our DFT code, from r²SCAN+rVV10's states (96 atoms): 1,001 s on 32 vCPUs (AMD EPYC 9755).", "basin hopping on the learned potentials PET-MAD-XS and PET-MAD-S (1.6), 3 runs (98 atoms): 856 to 1,250 s each on 16 vCPUs (AMD EPYC).", "r²SCAN+rVV10 relaxations of a coverage's candidates in our DFT code, with other functionals' single points (98 atoms): 1,300 s on 16 vCPUs (Intel Xeon).", "relaxations with a learned potential, and not DFT, 2 runs (98 atoms): 1 s each on one shared H100.", "a look for atoms to remove, on the learned potential PET-MAD-S (1.6): 2 s on 16 vCPUs (Intel Xeon).", "HSE06 single points in our DFT code, from r²SCAN+rVV10's states (98 atoms): 37 s on one H100.", "the RPA on PBEsol's orbitals, in our DFT code, 2 runs (96 to 98 atoms): 44 to 46 s each on one H100.", "the RPA on PBEsol's orbitals, in our DFT code (2 atoms): 13 s on one H200."]}